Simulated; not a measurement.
{"formula": "CsAgYBr5", "space_group": "C2/c", "property": "orbital make-up of the electronic states", "method": {"name": "r²SCAN+rVV10, with Löwdin's projections of the states", "program": "our DFT code", "known_error": "In our tests on 61 crystals, our DFT code and VASP agreed within 0.05 eV on a centre and 1 point on a share nine times in ten, but another choice of orbitals often changes a share by 10 to 60% of itself, and typically moves a centre by 0.1 eV, or by 0.3 for an early metal's d and 0.7 for a metal's p."}, "notes": ["Our DFT code projects the states on free atoms' orbitals, made orthogonal by Löwdin's method, and our own script averages over energy, so counts and shares are approximate.", "A shell's centre is the mean energy of the middle 80% of its filled states, over all its element's atoms, and its marks are the means around their 10% and 90% points. Its count includes its share of the bonds, so a formally empty shell has one too.", "Energies are from the valence-band top, and states are counted down to −12 eV, or −17 for Cs 5p, Y 4d and Br 4p. A shell may have gaps between its marks, so its centre is a mean and needn't be a level. Weight in a distant band can pull a mark far out, and the centre too.", "The shares of the highest filled and the lowest empty state are means over any states that are degenerate with them. Those within 0.3 eV can differ, since a flatter band nearby can outweigh that state.", "The rest of the states lies in shells that aren't named, such as most elements' outer s, or in no orbital, as between the atoms. Most metals' empty p shells aren't projected on, so their neighbours' counts and shares take in part of that weight.", "The empty d shell of Cs isn't projected on, so the other atoms' shares take in part of that weight.", "The d shell of Y is wide enough to take in part of the neighbours' states, so its weight in the filled states can be too high.", "These states are calculated without spin–orbit coupling, which would split Br 4p and Cs 5p.", "The remaining notes are on the crystal's structure and ground state.", "r²SCAN+rVV10 puts Cu's and Ag's filled d levels too high, so such a compound's gap is typically 1 to 2 eV too narrow, and can close."], "values": {"filled_shells": {"Cs 5p": {"electrons_per_atom": 6.0, "centre_eV": -6.96, "lower_mark_eV": -7.0, "upper_mark_eV": -6.8}, "Ag 4d": {"electrons_per_atom": 9.9, "centre_eV": -1.9, "lower_mark_eV": -3.1, "upper_mark_eV": -0.5}, "Y 4d": {"electrons_per_atom": 1.7, "centre_eV": null, "lower_mark_eV": null, "upper_mark_eV": -1.1}, "Br 4p": {"electrons_per_atom": 5.5, "centre_eV": -1.93, "lower_mark_eV": -3.3, "upper_mark_eV": -0.6}}, "shares_within_0.3_eV_of_the_valence_band_top_percent": {"Br 4p": 63, "Ag 4d": 34, "Y 4d": 1, "the rest": 2}, "shares_within_0.3_eV_of_the_conduction_band_bottom_percent": {"Y 4d": 70, "Br 4p": 5, "the rest": 25}, "shares_of_the_highest_filled_state_percent": {"Br 4p": 67, "Ag 4d": 31, "the rest": 2}, "shares_of_the_lowest_empty_state_percent": {"Y 4d": 59, "Br 4p": 2, "the rest": 39}}, "structure": {"cell": {"a": 9.064, "b": 12.689, "c": 10.452, "beta": 107.49}, "sites": [["Cs", "4e", 0, 0.3564, 0.25], ["Ag", "4e", 0, 0.6757, 0.25], ["Y", "4a", 0, 0, 0], ["Br", "4e", 0, 0.0757, 0.25], ["Br", "8f", 0.1078, 0.1993, 0.591], ["Br", "8f", 0.196, 0.4294, 0.9589]], "relaxed_in": "r²SCAN+rVV10", "starting_structure": "a calculated one from the Alexandria database"}, "ground_state": {"method": "r²SCAN+rVV10", "program": "our DFT code", "energy_above_hull_meV_per_atom": 56, "magnetic_order": "none"}, "notes_on_the_results": {"notes": ["Part of Y 4d lies far down, among the s bands, which pull its lower mark down to −13.5 eV, and can pull its centre too, which comes out at −3.52 eV, so neither is given as a value.", "The highest energy at which Cs 5p holds most of the states is −6.87 eV, and the next band begins 2.90 eV above that."]}, "run_times": {"this_property": ["Our DFT code, r²SCAN+rVV10 single point with density of states (16 atoms, 48 k-points, 384-point k-mesh for the density of states): 89 s on 16 vCPUs (Intel Xeon)."]}}